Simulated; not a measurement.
{"formula": "Ga2Sn2S5", "space_group": "Pna2_1", "property": "the band gap in LAK, TASK, mTASK or HLE17, semilocal stand-ins for a hybrid", "method": {"name": "a meta-GGA made for gaps, starting from the crystal as relaxed in r²SCAN", "program": "VASP 6.6.1", "settings": {"functional": "HLE17"}, "run_in": "HLE17", "in_general": "Each meta-GGA is self-consistent on the ground state's structure and magnetic order, without spin–orbit coupling. Against measured gaps, our mean signed errors for s–p semiconductors and for insulators over 4.5 eV were: TASK +0.1 and −0.5 eV, mTASK +0.4 and +0.5, LAK −0.2 and −2.4, HLE17 −0.3 and −1.7, and r²SCAN −0.6 and −2.5. All were low for oxides with empty d shells, and TASK averaged −0.7 in oxides and fluorides. VASP gives the levels, and our own scripts find the band edges. Any check in GPAW calls Libxc through a wrapper of our own for LAK and HLE17, and makes some of its PAW files afresh.", "caveats": ["HLE17's authors scaled its exchange and correlation empirically, partly to match semiconductors' measured band gaps, and this crystal may have been among those used."]}, "structure": {"cell": {"a": 12.554, "b": 6.328, "c": 10.973}, "sites": [["Ga", "4a", 0.1815, 0.1546, 0], ["Ga", "4a", 0.2307, 0.6471, 0.1663], ["Sn", "4a", 0.0215, 0.4469, 0.5256], ["Sn", "4a", 0.0377, 0.0496, 0.297], ["S", "4a", 0.0059, 0.1438, 0.0588], ["S", "4a", 0.0597, 0.6469, 0.2416], ["S", "4a", 0.1736, 0.9802, 0.8157], ["S", "4a", 0.2131, 0.4904, 0.6424], ["S", "4a", 0.228, 0.4956, 0.9799]], "relaxed_in": "r²SCAN", "starting_structure": "a measured one from the Crystallography Open Database"}, "values": {"band_gap_in_HLE17_in_eV": 2.37, "excess_of_the_least_direct_gap_over_the_band_gap_in_HLE17_in_eV": 0.11}, "notes_on_the_results": {"notes": ["Band gap in HLE17, by VASP, on the structure that r²SCAN gave: 2.37 eV, indirect, from Γ to a point near k = (0.47, 0.35, 0.06). The least direct gap is 2.48 eV, at a point near k = (0, 0.3, 0). Here k is in the reciprocal axes of the conventional cell.", "Band gap in r²SCAN itself, by our DFT code in the ground state: 1.98 eV, indirect, from a point near k = (0, 0.16, 0) to a point near k = (0.36, 0.32, 0.02)."]}, "run_times": {"this_calculation": ["VASP, HLE17 ground state and band-edge search (36 atoms, 12 k-points): 1.8 h on 16 vCPUs (AMD EPYC)."]}}